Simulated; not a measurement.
{"formula": "PtCrSnO6", "space_group": "P4_2nm", "property": "relaxed structure and formation energy", "method": {"name": "r²SCAN", "program": "dft", "known_error": "On oxides and halides in our tests, it missed measured formation enthalpies by 0.07 eV per atom and volumes by 1% on average. Its competing phases and elements may have used any of our builds. Put on one zero, their energies agreed within 0.13 meV per atom in nine of ten, but about one magnetic run in fifty ended in another state."}, "notes": ["A learned potential took the relaxation's first steps, and DFT finished it. No distortion of lower symmetry was looked for, except any that an order of spins or orbitals brings, so the crystal may be unstable against one.", "The values with spin–orbit coupling rest on a further run, with no atom moved and the spins started along c. All the others leave it out.", "The hull is built from a list of measured and predicted phases of these elements, in the same method. Most of those were relaxed by a learned potential and then loosely by DFT, which in a few left the potential's cell as it was.", "In our tests the cohesive energies of 22 transition metals missed by 0.4 eV per atom on average, and a compound carries its elements' errors in proportion.", "A label such as O1 counts that element's sites, in the structure's order.", "Our list of phases has no other structure of this formula, so none was compared.", "r²SCAN can choose the wrong magnetic order, or give one to a crystal that really has none."], "caution": "Some of these results are doubtful; see the notes after them.", "values": {"formation_energy_eV_per_atom": -1.516, "energy_above_hull_meV_per_atom": 46, "cohesive_energy_eV_per_atom": 4.79, "band_gap_eV": 0.17, "gap_is_direct": false, "least_direct_gap_eV": 0.21, "density_g_per_cm3": 7.88, "volume_Å3_per_atom": 10.81, "magnetic_order": "ferromagnetic", "kind_of_order_is_decided_in_this_method": true, "net_moment_μB_per_formula_unit": 2.0, "formation_energy_with_spin_orbit_eV_per_atom": -1.525, "band_gap_with_spin_orbit_eV": 0.16, "dimensions_of_bonding": 3, "is_polar": true, "nearest_neighbours_Å": {"Cr–O": 1.92, "Pt–O": 1.98, "Sn–O": 2.04}, "neighbours": {"Pt": "6 O (2 at 1.98, 2 at 2.00 and 2 at 2.01 Å) [PtO₆ octahedron, angles 73 to 103°]", "Cr": "6 O (2 at 1.92 and 4 at 1.93 Å) [CrO₆ octahedron, angles 76 to 102°]", "Sn": "6 O (4 at 2.04 and 2 at 2.06 Å) [SnO₆ octahedron, angles 76 to 103°]", "O1": "1 Cr at 1.93 Å, 1 Pt at 2.00 Å and 1 Sn at 2.04 Å", "O2": "1 Cr at 1.92 Å, 1 Pt at 2.01 Å and 1 Sn at 2.06 Å", "O3": "1 Cr at 1.93 Å, 1 Pt at 1.98 Å and 1 Sn at 2.04 Å"}, "shortest_distances_of_other_pairs_Å": {"Cr–Sn": 3.08, "Pt–Sn": 3.11, "Pt–Cr": 3.13}, "lowest_mixture_of_other_formulas": [{"formula": "PtCrO4", "space_group": "I4_1md", "share_of_atoms": 0.667, "formation_energy_eV_per_atom": -1.409, "structure_is_from": "OQMD"}, {"formula": "SnO2", "space_group": "P4_2/mnm", "share_of_atoms": 0.333, "formation_energy_eV_per_atom": -1.869, "structure_is_from": "the Materials Project"}], "energy_above_that_mixture_meV_per_atom": 46}, "structure": {"cell": {"a": 4.569, "c": 9.321}, "sites": [["Pt", "2a", 0, 0, 0], ["Cr", "2a", 0, 0, 0.3354], ["Sn", "2a", 0, 0, 0.6662], ["O", "4c", 0.185, 0.185, 0.1726], ["O", "4c", 0.2026, 0.2026, 0.8363], ["O", "4c", 0.1931, 0.1931, 0.4937]], "relaxed_in": "r²SCAN", "before_relaxation": {"source": "a calculated one from the Alexandria database", "space_group": "P4_2nm", "cell": {"a": 4.658, "c": 9.507}, "sites": [["Pt", "2a", 0, 0, 0], ["Cr", "2a", 0, 0, 0.3345], ["Sn", "2a", 0, 0, 0.6665], ["O", "4c", 0.1852, 0.1852, 0.1687], ["O", "4c", 0.1959, 0.1959, 0.8372], ["O", "4c", 0.197, 0.197, 0.4957]]}}, "notes_on_the_results": {"notes": ["Through its 6 O, Pt shares edges with 1 Cr and 1 Sn, and corners with 4 Cr and 4 Sn. Through its 6 O, Cr shares edges with 1 Pt and 1 Sn, and corners with 4 Pt and 4 Sn. Through its 6 O, Sn shares edges with 1 Pt and 1 Cr, and corners with 4 Pt and 4 Cr.", "The formation energy is relative to fcc Pt, antiferromagnetic bcc Cr, grey Sn and O₂ molecules.", "The band gap is indirect, from a point near k = (0.5, 0.18, 0.5) to a point near k = (0.33, 0.16, 0). Both edges of the gap belong to the majority spin. The least direct gap within one spin lies at a point near k = (0.5, 0.17, 0.5). Here k is in the reciprocal axes of the conventional cell.", "Spin–orbit coupling changes the gap by at most a third, and on average narrows the direct gaps by under a third of the least one, so the bands are taken not to be inverted by it.", "Without a U, the gap in r²SCAN of a compound with moments on an open d shell can be several times too narrow."]}, "run_times": {"relaxation_and_ground_state": ["The learned potential PET-OMat, first guess at the structure, which DFT may not use (18 atoms): 10 s on 4 vCPUs (AMD EPYC).", "r²SCAN single point, 10 runs (18 atoms): from 18 s (100 k-points, light settings) to 52 s (192 k-points, spin-polarised) on 4 vCPUs (AMD EPYC), summing to 5.5 min.", "r²SCAN single point, 12 runs (spin-polarised): from 12 s (18 atoms, 128 k-points, light settings) to 39 s (36 atoms, 100 k-points) on 16 vCPUs (AMD EPYC), summing to 5.2 min.", "r²SCAN relaxation, 3 runs (spin-polarised): from 25 s (18 atoms, 192 k-points, 7 steps) to 36 s (36 atoms, 64 k-points, 5 steps) on 16 vCPUs (AMD EPYC), summing to 89 s.", "r²SCAN single point with band energies, 2 runs (18 atoms, 200 k-points, spin-polarised): 24 s (bands at 73 k-points) and 28 s (bands at 28 k-points) on 16 vCPUs (AMD EPYC).", "r²SCAN single point with band energies (18 atoms, 64 k-points, bands at 19 k-points, spin-polarised): 24 s on 4 vCPUs (AMD EPYC).", "r²SCAN+SOC single point with band energies, 2 runs (18 atoms, 64 k-points): 42 s (bands at 19 k-points) and 7.1 min (with a search for the band edges over many further k-points) on 16 vCPUs (AMD EPYC).", "Together these used 4.5 vCPU-hours."]}}